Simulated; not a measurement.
{"formula": "HfTa3C4", "space_group": "Pm-3m", "property": "relaxed structure and formation energy", "method": {"name": "r²SCAN", "program": "dft", "known_error": "On alloys and other crystals with few anions or none in our tests, it missed measured formation enthalpies by 0.05 eV per atom and volumes by 1.5% on average. Its competing phases and elements may have used any of our builds. Put on one zero, their energies agreed within 0.13 meV per atom in nine of ten, but about one magnetic run in fifty ended in another state."}, "notes": ["A learned potential took the relaxation's first steps, and DFT finished it. No distortion of lower symmetry was looked for, except any that an order of spins or orbitals brings, so the crystal may be unstable against one.", "The values with spin–orbit coupling rest on a further run, with no atom moved. All the others leave it out.", "The hull is built from a list of measured and predicted phases of these elements, in the same method. Most of those were relaxed by a learned potential and then loosely by DFT, which in a few left the potential's cell as it was.", "In our tests the cohesive energies of 22 transition metals missed by 0.4 eV per atom on average, and a compound carries its elements' errors in proportion.", "The states at the Fermi level are averaged over about 0.1 eV.", "A label such as C1 counts that element's sites, in the structure's order.", "The formation energy is relative to hcp Hf, bcc Ta and graphite.", "Our list of phases has no other structure of this formula, so none was compared."], "structure": {"cell": {"a": 4.5}, "sites": [["Hf", "1a", 0, 0, 0], ["Ta", "3c", 0, 0.5, 0.5], ["C", "1b", 0.5, 0.5, 0.5], ["C", "3d", 0.5, 0, 0]], "relaxed_in": "r²SCAN", "before_relaxation": {"source": "a calculated one from the Alexandria database", "space_group": "Pm-3m", "cell": {"a": 4.516}, "sites": [["Hf", "1a", 0, 0, 0], ["Ta", "3c", 0, 0.5, 0.5], ["C", "1b", 0.5, 0.5, 0.5], ["C", "3d", 0.5, 0, 0]]}}, "values": {"formation_energy_eV_per_atom": -0.8, "energy_above_hull_meV_per_atom": 11, "cohesive_energy_eV_per_atom": 8.39, "band_gap_eV": 0.0, "states_at_fermi_level_per_eV_per_atom": 0.27, "unenhanced_sommerfeld_coefficient_mJ_per_K2_per_mol_of_atoms": 0.64, "density_g_per_cm3": 14.02, "volume_Å3_per_atom": 11.39, "magnetic_order": "none", "formation_energy_with_spin_orbit_eV_per_atom": -0.794, "band_gap_with_spin_orbit_eV": 0.0, "states_at_fermi_level_with_spin_orbit_per_eV_per_atom": 0.27, "dimensions_of_bonding": 3, "is_polar": false, "nearest_neighbours_Å": {"Hf–C": 2.25, "Ta–C": 2.25}, "neighbours": {"Hf": "6 C at 2.25 Å and 12 Ta at 3.18 Å [HfC₆ octahedron]", "Ta": "6 C at 2.25 Å, 4 Hf at 3.18 Å and 8 Ta at 3.18 Å [TaC₆ octahedron]", "C1": "6 Ta at 2.25 Å", "C2": "2 Hf at 2.25 Å and 4 Ta at 2.25 Å"}, "lowest_mixture_of_other_formulas": [{"formula": "HfTa5C6", "space_group": "C2/m", "share_of_atoms": 0.75, "formation_energy_eV_per_atom": -0.771, "structure_is_from": "Alexandria"}, {"formula": "HfTaC2", "space_group": "R-3m", "share_of_atoms": 0.25, "formation_energy_eV_per_atom": -0.931, "structure_is_from": "the Materials Project"}], "energy_above_that_mixture_meV_per_atom": 11}, "notes_on_the_results": {"notes": ["Through its 6 C, Hf shares edges with 12 Ta, and corners with 6 Hf (Hf–C–Hf 180°). Through its 6 C, Ta shares edges with 4 Hf and 8 Ta, and corners with 6 Ta (Ta–C–Ta 180°).", "The relaxed crystal is itself among the listed phases, one from Alexandria.", "No lower state came from starting with parallel spins."]}, "run_times": {"relaxation_and_ground_state": ["The learned potential PET-MAD, first guess at the structure, which DFT may not use (8 atoms): 11 s on 4 vCPUs (Intel Xeon).", "r²SCAN single point, 5 runs (8 atoms): from 4 s (500 k-points, light settings) to 17 s (500 k-points, spin-polarised, light settings) on 4 vCPUs, summing to 38 s.", "r²SCAN relaxation (8 atoms, 500 k-points, 4 steps): 3 s on 16 vCPUs (AMD EPYC).", "r²SCAN single point with band energies (8 atoms, 500 k-points, bands at 118 k-points): 9 s on 4 vCPUs (Intel Xeon 6975P-C).", "r²SCAN single point with density of states (8 atoms, 256 k-points, 2,048-point k-mesh for the density of states): 10 s on 4 vCPUs (Intel Xeon Platinum 8488C).", "r²SCAN+SOC single point with density of states (8 atoms, 256 k-points, 2,048-point k-mesh for the density of states): 7 s on 16 vCPUs (AMD EPYC).", "Together these used 7.2 vCPU-minutes."]}}